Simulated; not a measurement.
{"formula": "CaSO4", "space_group": "Pnma", "property": "orbital make-up of the electronic states", "method": {"name": "r²SCAN, with Löwdin's projections of the states", "program": "our DFT code", "known_error": "In our tests on 61 crystals, our DFT code and VASP agreed within 0.05 eV on a centre and 1 point on a share nine times in ten, but another choice of orbitals often changes a share by 10 to 60% of itself, and typically moves a centre by 0.1 eV, or by 0.3 for an early metal's d and 0.7 for a metal's p."}, "notes": ["Our DFT code projects the states on free atoms' orbitals, made orthogonal by Löwdin's method, and our own script averages over energy, so counts and shares are approximate.", "A shell's centre is the mean energy of the middle 80% of its filled states, over all its element's atoms, and its marks are the means around their 10% and 90% points. Its count includes its share of the bonds, so a formally empty shell has one too.", "What a shell has below the lowest energy that is counted, as in the 2s bands of N, O and F, is left out, so its count can be short.", "Energies are from the valence-band top, and states are counted down to −12 eV. A shell may have gaps between its marks, so its centre is a mean and needn't be a level. Weight in a distant band can pull a mark far out, and the centre too.", "The shares of the highest filled and the lowest empty state are means over any states that are degenerate with them. Those within 0.3 eV can differ, since a flatter band nearby can outweigh that state.", "The rest of the states lies in shells that aren't named, such as most elements' outer s, or in no orbital, as between the atoms. At the lowest empty state it is so large that the named shells are a poor description. Most metals' empty p shells aren't projected on, so their neighbours' counts and shares take in part of that weight.", "The empty d shell of Ca is projected on for the shares, and not for the counts.", "The d shell of Ca is wide enough to take in part of the neighbours' states, so its weight in the filled states can be too high.", "The remaining notes are on the crystal's structure and ground state.", "A crystal with this formula and space group has been made, but this one began from another, predicted structure, and needn't have the same arrangement of atoms.", "The gap in r²SCAN is typically 20 to 30% too narrow, by our tests."], "caution": "The crystal's structure or ground state is in some doubt; see the notes after the results.", "values": {"filled_shells": {"S 3p": {"electrons_per_atom": 1.2, "centre_eV": -6.04, "lower_mark_eV": -6.5, "upper_mark_eV": -4.3}, "O 2p": {"electrons_per_atom": 5.0, "centre_eV": -2.75, "lower_mark_eV": -6.6, "upper_mark_eV": -0.3}}, "shares_within_0.3_eV_of_the_valence_band_top_percent": {"O 2p": 98, "Ca 3d": 1, "the rest": 1}, "shares_within_0.3_eV_of_the_conduction_band_bottom_percent": {"Ca 3d": 74, "S 3p": 4, "O 2p": 2, "the rest": 21}, "shares_of_the_highest_filled_state_percent": {"O 2p": 99, "the rest": 1}, "shares_of_the_lowest_empty_state_percent": {"Ca 3d": 30, "S 3p": 3, "O 2p": 1, "the rest": 66}}, "structure": {"cell": {"a": 7.811, "b": 5.299, "c": 6.825}, "sites": [["Ca", "4c", 0.1923, 0.25, 0.1784], ["S", "4c", 0.0531, 0.25, 0.6772], ["O", "4c", 0.1992, 0.25, 0.5401], ["O", "4c", 0.3885, 0.25, 0.9251], ["O", "8d", 0.0638, 0.0208, 0.8029]], "relaxed_in": "r²SCAN", "starting_structure": "a calculated one from the Alexandria database"}, "ground_state": {"method": "r²SCAN", "program": "our DFT code", "energy_above_hull_meV_per_atom": 44, "magnetic_order": "none"}, "notes_on_the_results": {"notes": ["The remaining notes are on the crystal's structure and ground state.", "The crystal's relaxation moved far from the starting structure.", "The crystal lies 44 meV per atom above another structure of this formula, a measured one (COD 9017811) in space group Cmcm."]}, "run_times": {"this_property": ["Our DFT code, r²SCAN single point with density of states, 2 runs (24 atoms, 80 k-points, 616-point k-mesh for the density of states): 31 to 43 s each on 16 vCPUs (Intel Xeon).", "Of these, the runs added for the analysis of the shells (methods run: r²SCAN) used 11 vCPU-minutes.", "Of these, the runs added for the analysis of the band edges (methods run: r²SCAN) used 8.3 vCPU-minutes.", "A calculation may also rest on runs that weren't added for it."]}}